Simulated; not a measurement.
{"material": "amorphous SiO₂/largely crystalline HfO₂ with an oxide layer of 50% La and 50% Sc", "family": "dipole layers between amorphous silica and largely crystalline hafnia", "design": {"dopant": "La", "codopant": "Sc", "share": 50}, "added_cations_1e14_per_cm2": {"La": 3.63, "Sc": 3.63}, "method": "Learned potentials made this structure. NEP89 quenched the two films, and PET-MAD relaxed them, and then, with every mass set to 25 u, melted the middle of the stack at 5000 K, held it at 3200 K for 4.5 ps, cooled it to 1400 K in 9 ps and then to 100 K, and relaxed it. r²SCAN at 500 eV (PAW, Γ point, dipole correction) then relaxed it for up to 12 steps, towards 0.12 eV/Å. Atoms tagged 0 stayed where the potentials put them, and those tagged 2 moved as one body. The undoped stacks' and crystalline oxides' values were calculated beforehand in the DFT code, with the same PAW files. A threshold shift is the vacuum step of a blank, which is the same stack with a layer of HfO₂, less this stack's.", "check_against_measurements": "This method missed its check: for six elements, differences between mean shifts were 0.32 V off, where 0.25 was allowed and predicting no change gives 0.44. That supports a large change's direction, and not its size. The other quantities are unchecked. Measured with Sc alone, in other stacks: −0.05 V for a whole film of its oxide, with fixed charge taken out (Adachi et al., ECS Transactions 11(4), 157, 2007).", "limits": "There is no silicon channel, gate metal or fixed charge, and the layer was put at the interface by hand. The potentials have no explicit long-range electrostatics. PET-MAD's energies favour large dipoles more than r²SCAN's do, so it probably exaggerates differences between layers. The slab's free faces can set its gap. The melt's height is fixed by an assumed volume for each oxide, which the added thickness mostly repeats.", "note": "This is one small glass. Its step scatters from glass to glass by 0.6 to 1.2 V, depending on the layer, so only the mean of many is a prediction. A state's shares are as the DFT code divides it among the atoms, and another division would give other shares.", "zero_of_the_shifts": "The blank only adds HfO₂ to HfO₂, which should shift nothing, yet its vacuum step lies 0.26 ± 0.05 V from that of the stack with no layer, for an unknown cause. So the zero of these shifts is unsure by about that much, and those from the blank were mostly more negative than the measured ones.", "threshold_shift_of_all_cells_V": {"mean": -0.437, "standard_error": 0.065, "cells": 128, "mean_from_the_stack_with_no_layer": -0.172}, "r2SCAN": {"vacuum_step_hafnia_less_silica_eV": -1.51, "slab_gap_eV": 3.595, "highest_filled_state_shares": {"O": 0.95, "Si": 0.0, "Hf": 0.05, "Sc": 0.0, "La": 0.0}, "lowest_empty_state_shares": {"O": 0.17, "Si": 0.01, "Hf": 0.0, "Sc": 0.81, "La": 0.0}, "threshold_shift_V": -0.315, "largest_force_left_eV_per_angstrom": 0.71, "dopants": {"La": {"effective_coordination_number": 4.81, "oxygen_bond_angstrom": 2.416, "share_of_its_oxygens_on_Si": 0.75, "share_of_its_oxygens_on_Hf": 0.3}, "Sc": {"effective_coordination_number": 4.65, "oxygen_bond_angstrom": 2.068, "share_of_its_oxygens_on_Si": 0.67, "share_of_its_oxygens_on_Hf": 0.39}}, "Si_O_Si_bridges": 36, "oxygens_on_one_Si": 24, "O_O_bonds": 0}, "structure_from_the_learned_potentials": {"cell_angstrom": [10.5, 10.5, 29.0], "elements": "O Si O O O O O O Si Si O O O Si O O O Si O O Si O O O Si Si O Si Si Si Si O O O O O O Si Si O Si O Si O O O O O Si Si O O O Si O O O Si O O Si O Si O O Si Si O O O O O Hf O O O Hf O O O O O O O O O Hf O Hf O O O O O O O Hf O O O O O Hf O Hf O O O Hf O Hf Hf Hf O O O Hf O Hf Hf O O O Hf Hf O Hf O Hf O O Hf O O O Hf O Hf Hf Hf O Hf O O O O O O O O Sc O O O La La Sc Sc O O Sc O La La", "tags": "11000011000111110101000110110001100010001001010111000100100101010110100021211122221122221212212211122111121222221212111121122122212211111212211111111111111111111111", "positions_angstrom": [[4.065, 4.344, 12.138], [0.812, 1.13, 9.288], [7.84, 9.416, 5.639], [8.157, 5.403, 7.428], [1.144, 0.239, 5.885], [3.814, 4.537, 5.626], [6.423, 8.575, 10.19], [6.61, 0.842, 9.74], [5.002, 1.686, 6.161], [2.759, 5.348, 6.588], [5.724, 2.92, 5.415], [9.897, 3.795, 15.057], [4.325, 10.154, 9.924], [9.43, 8.272, 11.746], [9.3, 5.043, 9.72], [0.133, 8.467, 12.737], [7.448, 3.324, 8.936], [2.988, 0.786, 13.848], [1.737, 1.59, 8.007], [6.745, 5.285, 14.616], [8.158, 5.497, 5.8], [0.932, 2.723, 5.687], [3.029, 6.828, 6.007], [0.55, 2.37, 10.253], [3.071, 10.136, 10.986], [9.995, 9.21, 8.691], [9.719, 8.695, 10.206], [5.321, 4.463, 11.121], [6.322, 9.556, 6.205], [4.019, 7.942, 6.623], [8.679, 4.283, 8.478], [6.61, 5.092, 11.882], [0.926, 5.526, 11.346], [1.177, 5.092, 6.487], [6.14, 9.698, 7.822], [0.122, 8.522, 5.642], [3.757, 2.027, 14.549], [4.744, 5.787, 8.485], [5.435, 4.437, 5.87], [9.903, 0.354, 8.74], [9.854, 5.298, 11.212], [5.652, 0.36, 5.544], [0.051, 3.935, 6.265], [9.456, 4.127, 12.244], [9.838, 3.474, 7.66], [5.295, 3.117, 10.19], [8.956, 8.503, 7.678], [2.984, 8.731, 11.765], [7.426, 1.433, 15.094], [6.208, 2.284, 9.099], [4.578, 7.365, 8.059], [5.369, 8.294, 5.791], [9.338, 4.465, 5.311], [7.226, 6.61, 15.383], [8.583, 6.984, 5.4], [2.973, 9.179, 6.532], [1.734, 0.062, 10.158], [1.333, 9.26, 6.489], [5.412, 1.902, 7.706], [5.203, 5.749, 10.023], [9.041, 8.372, 6.056], [8.951, 6.67, 11.568], [1.845, 1.586, 6.388], [3.414, 6.292, 15.468], [5.596, 4.886, 7.432], [0.84, 4.46, 15.305], [5.867, 9.895, 9.426], [3.397, 1.702, 5.978], [6.458, 0.097, 15.085], [3.217, 5.222, 8.171], [0.969, 8.95, 8.046], [6.674, 5.241, 5.171], [6.506, 7.751, 23.403], [8.878, 0.69, 14.664], [10.462, 6.012, 23.776], [1.451, 2.471, 19.339], [0.233, 0.65, 19.716], [8.698, 7.15, 14.844], [2.404, 9.508, 23.823], [5.209, 9.5, 23.772], [2.722, 4.253, 21.999], [0.003, 4.264, 21.813], [4.193, 9.533, 20.187], [1.37, 5.751, 19.274], [2.405, 6.002, 23.817], [7.978, 0.754, 22.012], [6.504, 0.751, 23.399], [7.65, 9.504, 23.829], [10.068, 7.683, 16.398], [0.009, 0.755, 21.816], [6.883, 3.897, 18.897], [10.454, 2.515, 23.767], [2.728, 0.753, 22.008], [6.207, 9.0, 18.451], [5.259, 7.745, 21.814], [7.981, 7.758, 22.018], [4.978, 7.727, 19.591], [0.616, 9.057, 15.39], [7.46, 6.276, 16.933], [5.252, 4.25, 21.807], [2.398, 2.507, 23.818], [1.229, 9.462, 19.694], [5.159, 0.706, 19.596], [9.188, 9.617, 20.152], [0.239, 0.483, 15.546], [0.011, 7.769, 21.823], [6.388, 6.257, 19.646], [7.975, 4.259, 22.006], [3.843, 6.002, 22.29], [7.646, 2.504, 23.818], [9.093, 6.008, 22.302], [1.255, 4.256, 23.396], [2.563, 6.091, 17.266], [5.258, 0.747, 21.812], [3.957, 7.478, 17.887], [5.208, 5.996, 23.768], [8.147, 9.663, 18.414], [9.229, 7.653, 18.371], [0.406, 7.624, 19.593], [8.024, 5.653, 18.696], [5.203, 2.503, 23.765], [1.349, 1.039, 14.019], [9.432, 2.446, 20.185], [1.26, 7.758, 23.406], [1.255, 0.757, 23.401], [3.948, 6.023, 20.216], [3.844, 9.504, 22.295], [7.65, 6.001, 23.827], [9.088, 2.508, 22.293], [9.415, 5.921, 20.215], [10.46, 9.516, 23.787], [3.839, 2.504, 22.288], [7.064, 0.866, 19.087], [9.437, 4.209, 18.202], [1.208, 7.638, 17.661], [0.214, 4.167, 19.736], [8.65, 9.238, 16.469], [6.5, 4.252, 23.395], [2.733, 2.452, 17.782], [9.097, 9.508, 22.307], [2.729, 7.756, 22.011], [5.08, 4.43, 19.634], [4.311, 2.523, 20.072], [6.292, 7.926, 15.108], [7.063, 2.546, 13.984], [7.553, 2.112, 16.532], [3.862, 4.324, 17.98], [9.571, 0.699, 18.048], [7.984, 8.708, 12.432], [0.692, 6.059, 15.739], [8.275, 4.078, 13.825], [4.17, 0.972, 17.854], [1.859, 4.36, 14.04], [1.783, 3.997, 16.622], [1.687, 3.38, 11.882], [2.078, 7.785, 13.548], [8.233, 2.43, 18.335], [7.879, 9.209, 14.504], [1.514, 1.208, 16.863], [3.22, 0.82, 12.193], [6.886, 7.116, 11.337], [3.324, 9.808, 14.491], [4.348, 4.257, 14.511], [4.725, 9.33, 16.309]]}, "structure_after_r2SCAN": {"cell_angstrom": [10.5, 10.5, 29.0], "elements": "O Si O O O O O O Si Si O O O Si O O O Si O O Si O O O Si Si O Si Si Si Si O O O O O O Si Si O Si O Si O O O O O Si Si O O O Si O O O Si O O Si O Si O O Si Si O O O O O Hf O O O Hf O O O O O O O O O Hf O Hf O O O O O O O Hf O O O O O Hf O Hf O O O Hf O Hf Hf Hf O O O Hf O Hf Hf O O O Hf Hf O Hf O Hf O O Hf O O O Hf O Hf Hf Hf O Hf O O O O O O O O Sc O O O La La Sc Sc O O Sc O La La", "tags": "11000011000111110101000110110001100010001001010111000100100101010110100021211122221122221212212211122111121222221212111121122122212211111212211111111111111111111111", "positions_angstrom": [[4.088, 4.462, 12.088], [0.748, 1.196, 9.247], [7.84, 9.416, 5.639], [8.157, 5.403, 7.428], [1.144, 0.239, 5.885], [3.814, 4.537, 5.626], [6.298, 8.586, 10.186], [6.644, 0.844, 9.732], [5.002, 1.686, 6.161], [2.759, 5.348, 6.588], [5.724, 2.92, 5.415], [9.783, 3.373, 14.755], [4.296, 10.305, 9.843], [9.518, 8.191, 11.686], [9.373, 5.076, 9.642], [0.158, 8.183, 12.77], [7.448, 3.324, 8.936], [2.72, 0.802, 13.784], [1.737, 1.59, 8.007], [6.555, 5.189, 14.352], [8.158, 5.497, 5.8], [0.932, 2.723, 5.687], [3.029, 6.828, 6.007], [0.342, 2.478, 10.105], [3.08, 10.218, 10.941], [9.995, 9.21, 8.691], [9.908, 8.639, 10.185], [5.361, 4.462, 11.086], [6.322, 9.556, 6.205], [4.019, 7.942, 6.623], [8.679, 4.283, 8.478], [6.736, 5.034, 11.742], [0.964, 5.623, 11.292], [1.177, 5.092, 6.487], [6.14, 9.698, 7.822], [0.122, 8.522, 5.642], [3.402, 1.959, 14.749], [4.744, 5.787, 8.485], [5.435, 4.437, 5.87], [9.903, 0.354, 8.74], [9.902, 5.318, 11.125], [5.652, 0.36, 5.544], [0.051, 3.935, 6.265], [9.51, 4.129, 12.119], [9.838, 3.474, 7.66], [5.289, 3.112, 10.177], [8.956, 8.503, 7.678], [2.984, 8.74, 11.531], [6.955, 1.522, 14.479], [6.211, 2.275, 9.095], [4.578, 7.365, 8.059], [5.369, 8.294, 5.791], [9.338, 4.465, 5.311], [6.914, 6.68, 14.861], [8.583, 6.984, 5.4], [2.973, 9.179, 6.532], [1.709, 0.286, 10.246], [1.333, 9.26, 6.489], [5.412, 1.902, 7.706], [5.218, 5.761, 10.015], [9.041, 8.372, 6.056], [8.931, 6.643, 11.465], [1.845, 1.586, 6.388], [3.214, 6.241, 14.89], [5.596, 4.886, 7.432], [0.588, 4.366, 14.929], [5.836, 9.934, 9.411], [3.397, 1.702, 5.978], [6.029, 0.174, 14.43], [3.217, 5.222, 8.171], [0.969, 8.95, 8.046], [6.674, 5.241, 5.171], [6.38, 7.737, 22.609], [8.443, 0.846, 14.149], [10.336, 5.999, 22.983], [1.402, 2.594, 18.798], [0.168, 0.816, 18.733], [8.42, 7.05, 14.355], [2.278, 9.495, 23.03], [5.083, 9.486, 22.979], [2.597, 4.239, 21.206], [-0.123, 4.25, 21.019], [3.971, 9.464, 19.456], [1.197, 5.884, 18.581], [2.279, 5.989, 23.024], [7.852, 0.74, 21.218], [6.378, 0.738, 22.606], [7.524, 9.491, 23.036], [9.912, 7.835, 15.601], [-0.117, 0.742, 21.022], [6.721, 3.99, 18.119], [10.328, 2.502, 22.973], [2.602, 0.74, 21.215], [5.975, 9.147, 17.916], [5.133, 7.732, 21.021], [7.855, 7.744, 21.225], [4.862, 7.688, 18.902], [0.014, 9.598, 15.041], [6.788, 6.582, 16.453], [5.126, 4.236, 21.013], [2.272, 2.494, 23.025], [1.068, 9.577, 18.873], [5.025, 0.582, 18.858], [9.089, 9.51, 19.33], [-0.216, 0.988, 15.13], [-0.115, 7.756, 21.03], [6.284, 6.247, 19.088], [7.849, 4.246, 21.213], [3.717, 5.989, 21.496], [7.52, 2.491, 23.024], [8.967, 5.994, 21.509], [1.129, 4.243, 22.603], [2.332, 6.147, 16.709], [5.132, 0.733, 21.018], [3.803, 7.449, 17.229], [5.082, 5.982, 22.975], [7.915, 9.744, 17.729], [9.083, 7.618, 17.512], [0.186, 7.78, 18.82], [7.835, 5.771, 17.953], [5.078, 2.49, 22.972], [1.145, 1.31, 13.637], [9.307, 2.462, 19.34], [1.135, 7.744, 22.613], [1.129, 0.743, 22.607], [3.788, 5.969, 19.413], [3.718, 9.49, 21.501], [7.524, 5.988, 23.034], [8.962, 2.495, 21.499], [9.244, 5.96, 19.448], [10.334, 9.502, 22.994], [3.713, 2.49, 21.495], [6.919, 0.953, 18.408], [9.215, 4.304, 17.433], [1.074, 7.738, 16.867], [0.073, 4.231, 18.916], [8.09, 9.148, 15.847], [6.375, 4.239, 22.601], [2.692, 2.388, 17.177], [8.971, 9.495, 21.513], [2.603, 7.742, 21.218], [4.956, 4.397, 18.876], [4.16, 2.488, 19.23], [6.001, 7.865, 14.164], [6.637, 2.637, 13.349], [6.998, 2.284, 15.881], [3.835, 4.243, 17.127], [9.246, 0.789, 17.163], [8.07, 8.792, 12.125], [0.345, 5.986, 15.116], [8.023, 4.056, 13.427], [3.956, 0.789, 17.192], [1.687, 4.258, 13.728], [1.466, 4.046, 16.312], [1.639, 3.081, 11.782], [2.14, 6.998, 12.75], [7.99, 2.53, 17.593], [7.541, 9.372, 13.983], [1.136, 1.248, 16.68], [3.261, 0.871, 12.194], [6.875, 7.173, 11.328], [2.886, 9.791, 14.307], [4.354, 4.151, 14.452], [4.46, 9.231, 15.713]]}, "run_times": ["melt and quench of 2 cells with the learned potential PET-MAD, 64 runs (164 atoms): 2,180 to 5,998 s each on 4 vCPUs (AMD EPYC, Intel Xeon).", "r²SCAN relaxation, 128 runs (164 atoms): 141 to 934 s each on 16 vCPUs (AMD EPYC, Intel Xeon).", "HSE06 single point, 4 runs (164 atoms): 595 to 769 s each on 16 vCPUs (AMD EPYC, Intel Xeon)."]}